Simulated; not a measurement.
{"formula": "IrSb3", "space_group": "Im-3", "property": "relaxed structure and ground state", "method": {"name": "r²SCAN", "program": "ABINIT 10.8.3", "in_general": "The crystal is relaxed with density functional theory in ABINIT, a plane-wave PAW code, using r²SCAN, a meta-GGA functional, with spin. DFT starts from a learned potential's guess (PET-MAD or PET-OMat) where that lies near the starting structure, and from the starting structure too where the guess goes far. A few collinear magnetic orders are tried wherever a moment survives, and the relaxation keeps the starting symmetry unless such an order lowers it. All this is at 0 K, for perfectly ordered crystals, without zero-point energy, spin–orbit coupling, a Hubbard U or long-range dispersion forces. ABINIT's PAW files are the JTH set, which was made with PBE."}, "structure": {"cell": {"a": 9.327}, "sites": [["Ir", "8c", 0.25, 0.25, 0.25], ["Sb", "24g", 0, 0.1534, 0.3395]], "relaxed_in": "r²SCAN", "starting_structure": "a measured one from the Crystallography Open Database", "before_relaxation": {"space_group": "Im-3", "cell": {"a": 9.249}, "sites": [["Ir", "8c", 0.25, 0.25, 0.25], ["Sb", "24g", 0, 0.157, 0.343]]}}, "values": {"volume_Å3_per_atom": 25.35, "density_g_per_cm3": 9.13, "formation_energy_eV_per_atom": -0.407, "band_gap_eV": 0.36, "least_direct_gap_eV": 0.36, "magnetic_order": "none"}, "measured": ["Measured at an unlisted temperature: a = 9.249 Å (Kjekshus and Pedersen, Acta Crystallographica 14, 1065, 1961; COD 2310426). The relaxed volume is 2.5% larger. In the measured cell, the relaxed fractional coordinates put every atom within 0.05 Å of its measured place."], "notes_on_the_results": {"notes": ["Relaxed IrSb₃: space group Im-3, 16 atoms in the primitive cell, 25.35 Å³ per atom, 9.13 g/cm³", "Neighbours: Ir has 6 Sb at 2.64 Å [octahedron, angles 85 to 95°]. Sb has 2 Ir at 2.64 Å and 2 Sb at 2.86 and 2.99 Å.", "Formation energy: −0.407 eV per atom, from fcc Ir (space group Fm-3m) and rhombohedral Sb (space group R-3m).", "Magnetism: no moments survive from a start with parallel spins.", "Band gap (r²SCAN): 0.36 eV, direct, at Γ."]}, "run_times": {"this_calculation": ["ABINIT, r²SCAN single point, 2 runs (16 atoms): 4.9 min (3×3×3 k-mesh, spin-polarised, light settings) and 5.0 min (4×4×4 k-mesh) on 16 vCPUs (AMD EPYC).", "The learned potential PET-OMat, finite-difference Hessian to precondition DFT's relaxation (16 atoms): 10 s on 4 vCPUs (AMD EPYC).", "ABINIT, r²SCAN relaxation (16 atoms, 3×3×3 k-mesh, 2 steps): 5.8 min on 16 vCPUs (AMD EPYC).", "ABINIT, r²SCAN single point with band energies (16 atoms, 4×4×4 k-mesh, bands at 27 k-points): 8.9 min on 16 vCPUs (AMD EPYC).", "Together these used 6.6 vCPU-hours."]}}